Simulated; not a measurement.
{"title": "Further dissociation, on bare α-Al₂O₃(0001): first HfCl₄ dissociates at its bond to Cl; and in this step the fragment gives Cl to the face", "sort": "further dissociation", "process": "Steps of this sort occur in chemical vapour and atomic layer deposition. These molecules and this surface are one of many combinations that were calculated for comparison, and need not be a working process.", "equation": "HfCl₃* → HfCl₂* + Cl*", "notation": "A star marks what is bound to the surface.", "surface": "bare α-Al₂O₃(0001), carrying the product of HfCl₄ → HfCl₃* + Cl*. As first prepared, its Hf atom was bonded to three O of the face's own", "molecules": ["HfCl₄, hafnium tetrachloride"], "series": [{"series": "on several surfaces: first HfCl₄ dissociates at its bond to Cl; and in this step the fragment gives Cl to the face", "what_changes": "the surface", "here": "bare α-Al₂O₃(0001)"}, {"series": "on bare α-Al₂O₃(0001): first MCl₄ dissociates at its bond to Cl; and in this step the fragment gives Cl to the face", "what_changes": "the central atom M", "here": "Hf"}, {"series": "on bare α-Al₂O₃(0001): first HfL₄ dissociates at its bond to L; and in this step the fragment gives L to the face", "what_changes": "the ligand L", "here": "Cl"}, {"series": "on bare α-Al₂O₃(0001): HfCl₄ loses one Cl after another, the first as it arrives from the gas", "what_changes": "the number of ligands already lost", "here": 1}], "method": {"slab": "The slab was cut from the bulk crystal, with 4 Al–O₃–Al layers, of which the lowest is held. Its back is bare and relaxed. The cell has r²SCAN+rVV10's own lattice constants. For this record DFT relaxed all but the 35 held atoms of the slab's 145 (Al₅₆HfO₈₄Cl₄), in a periodic cell of 12.58 by 12.58 Å at 120° (1.37 nm²) that is 22.5 Å high.", "dft": "Plane-wave PAW DFT in our DFT code, with a cutoff of 540 eV (around which the plane waves fade out), the Γ point alone, Gaussian smearing of 0.01 eV and a dipole correction. Structures were converged on r²SCAN+rVV10's own forces, to 0.03 eV/Å unless a doubt says otherwise, by our optimiser, in which a learned potential only chooses the next point. Each energy is then a single point with a search for lower electronic states, magnetic ones included. The values in HSE06-D3(BJ), rev-vdW-DF2, RPBE and ωB97M-V are such single points on r²SCAN+rVV10's structures, and not those methods' own minima or saddles. RPBE has no dispersion term, so can put a state that dispersion binds, as it does a large adsorbed molecule, far too high.", "search": "Paths were searched with the potential PET-MAD (PET-MAD-S 1.6, learned from r²SCAN without spin), with D3(BJ) added. From 9 choices of reacting atoms it relaxed 194 poses with the bonds half made, tried to climb from 26 of them to saddles, and drove the bonds from 20 other starts, and found 34 paths, repeats included. The choices were of these sorts: towards an Al atom bonded to one Cl and three O, with the Hf brought to an O atom bonded to three Al; towards an Al atom bonded to one Cl and three O; towards an Al atom bonded to three O, with the Hf brought to an O atom bonded to three Al; towards an Al atom bonded to three O. A second learned potential made 139 further searches for saddles. The path that is given began as the second potential's proposal. 4 of the lowest paths were then tried in DFT. The record gives one that runs downhill from the gas if there is one, and otherwise the lowest, preferring those without side reactions. Each saddle has a negative curvature in DFT, and was followed down on both sides. A lower path, or another reaction altogether, may exist.", "zero_point_terms": "They are harmonic, from the vibrations of 16 atoms at and around the reacting bonds, with all the others held. Each is for r²SCAN+rVV10's own states, and needn't suit a method whose value is between others.", "warnings": "The optimiser's points go through the program's interface for dynamics, which can warn of a trajectory's energy whenever the search jumps to an unrelated structure. A real change of electronic state at a given structure shows against its single point, and is then listed as a doubt."}, "known_errors": ["This sort of step hasn't been checked against measurements. Where 17 of our saddles' energies from the gas were set against experiments, mostly for small molecules on silicon and metals, r²SCAN+rVV10 was off by 0.38 eV on average (70% of their mean size), and too low in 16. On the same structures the error was 0.30 eV (55%) in rev-vdW-DF2, 0.28 eV (51%) in RPBE.", "In 97 random steps of this kind, searched with one potential, a second search with twice the tries found a path more than 0.1 eV lower, or one with no barrier, in 16, where barriers averaged 0.9 eV. Three slower ones hadn't ended, and neither search can find a mechanism that wasn't among its routes.", "On our structures, mostly of non-metals, VASP's single points repeated 133 of r²SCAN+rVV10's barriers to 0.008 eV on average (1% of their mean size), and 159 reaction energies to 0.012 eV (1%). A finer k-mesh moved such values by under 0.01 eV on average (under 1%), and by 0.17 eV at most.", "Energies are electronic ones, extrapolated to no smearing, with no zero-point, thermal or entropy terms and no spin–orbit coupling. They hold for this slab and coverage, and the slab's size wasn't varied for this case."], "doubts": ["Some of these results are doubtful; see the notes after them."], "reacting_bonds": {"site_and_mechanism": "towards an Al atom bonded to three O, with the Hf brought to an O atom bonded to three Al (as the search began, since a pair that it drew together doesn't meet on the path)", "bonds_to_form": ["Cl145–Al137"], "bonds_to_break": ["Hf141–Cl145"], "pairs_that_the_search_drew_together": ["Hf141–O130"]}, "outcome": "One saddle was found on the path.", "values": [{"quantity": "barrier", "definition": "The energy of the saddle less that of the surface before the step.", "eV": {"r²SCAN+rVV10": 2.55, "HSE06-D3(BJ)": 2.66, "rev-vdW-DF2": 2.22, "RPBE": 1.82, "ωB97M-V": 2.6}, "agreement": "The slab's 4 methods with dispersion span 0.44 eV, or 17% of r²SCAN+rVV10's value.", "zero_point_term_to_add_eV": {"r²SCAN+rVV10": -0.04}}, {"quantity": "reverse barrier", "definition": "The energy of the saddle less that of the path's end.", "eV": {"r²SCAN+rVV10": 0.94, "HSE06-D3(BJ)": 1.0, "rev-vdW-DF2": 0.85, "RPBE": 0.93, "ωB97M-V": 0.93}, "agreement": "The slab's 4 methods with dispersion span 0.15 eV, or 16% of r²SCAN+rVV10's value.", "zero_point_term_to_add_eV": {"r²SCAN+rVV10": -0.03}}, {"quantity": "reaction energy", "definition": "The energy of the path's end less that of the surface before the step. It's negative where the step releases energy. The product is the minimum in which this path ends, and may not be the lowest.", "eV": {"r²SCAN+rVV10": 1.61, "HSE06-D3(BJ)": 1.66, "rev-vdW-DF2": 1.37, "RPBE": 0.89, "ωB97M-V": 1.67}, "agreement": "The slab's 4 methods with dispersion agree on the sign, and span 0.30 eV, or 19% of r²SCAN+rVV10's value. RPBE, without dispersion, has the same sign as r²SCAN+rVV10.", "zero_point_term_to_add_eV": {"r²SCAN+rVV10": -0.01}}, {"quantity": "reaction energy to the lowest product found", "definition": "The same equation's energy, to the lowest product of a separate search over sites and conformers, which a learned potential proposed and DFT relaxed. No path to that product was calculated. This case's series take this value. Its route or site, before it relaxed: towards an Al atom bonded to three O, with the Hf brought to an O atom bonded to three Al. In it O122 is bonded to Al135, Al108, Al101 and Hf141; Al137 is bonded to O128, O116, O124 and Cl145; Hf141 is bonded to O125, O129, O115, O122, Cl143 and Cl144; Cl145 is bonded to Al137. The surface has also rebuilt (O124–Al138 and Al135–Cl143 formed, and O82–Al138, O89–Al138, O97–Al138, Al104–O125 and Al111–O125 parted), which the value includes.", "eV": {"r²SCAN+rVV10": -0.1, "HSE06-D3(BJ)": 0.03, "rev-vdW-DF2": -0.33, "RPBE": -0.78, "ωB97M-V": -0.01}, "agreement": "The slab's 4 methods with dispersion lie on both sides of zero, and span 0.36 eV. RPBE, without dispersion, has the same sign as r²SCAN+rVV10."}], "rate_constants": {"about": "log₁₀ of rates in s⁻¹ over one saddle at one site, by harmonic transition-state theory. Each takes its method's energies, and r²SCAN+rVV10's quantum vibrations of the atoms that the zero-point terms cover, with those under 50 cm⁻¹ raised to that. The spread is that of the methods with dispersion. It isn't the whole error, since tunnelling, other paths, anharmonic motion and the other atoms' entropy are left out. None is given where a barrier is too low for the theory, or from a molecule that the method binds by under 3kT. They haven't been checked against measurements, and aren't rates of growth or etching.", "tables": [{"of": "From the surface before the step over the saddle.", "rates": [{"celsius": 100, "log10_per_second": {"r²SCAN+rVV10": -21.3, "HSE06-D3(BJ)": -22.9, "rev-vdW-DF2": -16.9, "RPBE": -11.5, "ωB97M-V": -22.0}, "spread_in_decades": 6.0}, {"celsius": 200, "log10_per_second": {"r²SCAN+rVV10": -14.1, "HSE06-D3(BJ)": -15.4, "rev-vdW-DF2": -10.7, "RPBE": -6.3, "ωB97M-V": -14.7}, "spread_in_decades": 4.7}, {"celsius": 300, "log10_per_second": {"r²SCAN+rVV10": -9.4, "HSE06-D3(BJ)": -10.4, "rev-vdW-DF2": -6.6, "RPBE": -3.0, "ωB97M-V": -9.9}, "spread_in_decades": 3.8}, {"celsius": 400, "log10_per_second": {"r²SCAN+rVV10": -6.1, "HSE06-D3(BJ)": -7.0, "rev-vdW-DF2": -3.7, "RPBE": -0.6, "ωB97M-V": -6.5}, "spread_in_decades": 3.3}]}, {"of": "Backwards from the path's end over the saddle.", "rates": [{"celsius": 100, "log10_per_second": {"r²SCAN+rVV10": 0.0, "HSE06-D3(BJ)": -0.9, "rev-vdW-DF2": 1.2, "RPBE": 0.1, "ωB97M-V": 0.1}, "spread_in_decades": 2.1}, {"celsius": 200, "log10_per_second": {"r²SCAN+rVV10": 2.6, "HSE06-D3(BJ)": 1.9, "rev-vdW-DF2": 3.5, "RPBE": 2.7, "ωB97M-V": 2.7}, "spread_in_decades": 1.6}, {"celsius": 300, "log10_per_second": {"r²SCAN+rVV10": 4.3, "HSE06-D3(BJ)": 3.7, "rev-vdW-DF2": 5.1, "RPBE": 4.4, "ωB97M-V": 4.4}, "spread_in_decades": 1.4}, {"celsius": 400, "log10_per_second": {"r²SCAN+rVV10": 5.5, "HSE06-D3(BJ)": 5.0, "rev-vdW-DF2": 6.2, "RPBE": 5.6, "ωB97M-V": 5.6}, "spread_in_decades": 1.2}]}]}, "states": {"about": "All of these are r²SCAN+rVV10's, unless a key names another method. An atom's number is its place in the cell, and a bonded neighbour is any atom within about 1.3 times the sum of the covalent radii, which at a saddle can be a mere contact. Energies count from the surface before the step, with any arriving gas far away. An imaginary wavenumber is from DFT's curvature along a direction that the optimiser's model gave, so its size is a lower limit. A slab's gap and edges are those of the whole thin slab at its k-points, surface states and underside included, so they aren't the material's own. The dipole is the whole cell's, and is positive where its positive end is on top.", "in_order": [{"state": "the surface before the step", "is": "a minimum", "energy_eV": 0.0, "lengths_Å": {"Cl145–Al137": 5.28, "Hf141–Cl145": 2.54, "Hf141–O130": 4.36}, "bonded_neighbours_Å": {"O130": "Al111 1.75, Al139 1.77, Al102 1.85", "Al137": "O116 1.68, O128 1.69, O124 1.69", "Hf141": "O129 2.03, O115 2.06, O122 2.22, Cl143 2.31, Cl145 2.54, Cl144 2.56", "Cl145": "Al135 2.27, Hf141 2.54"}, "bader_charges_e": {"O130": -1.72, "Al137": 2.55, "Hf141": 2.6, "Cl145": -0.74}, "gap_eV": {"r²SCAN+rVV10": 3.55, "HSE06-D3(BJ)": 4.64}, "band_edges_from_the_vacuum_eV": {"r²SCAN+rVV10": {"highest_filled": -7.02, "lowest_empty": -3.47}, "HSE06-D3(BJ)": {"highest_filled": -7.7, "lowest_empty": -3.05}}, "dipole_e_Å": -0.85}, {"state": "the path's start", "is": "a minimum", "energy_eV": 0.0, "lengths_Å": {"Cl145–Al137": 5.28, "Hf141–Cl145": 2.53, "Hf141–O130": 4.35}}, {"state": "the saddle", "is": "a saddle", "energy_eV": 2.55, "lengths_Å": {"Cl145–Al137": 2.66, "Hf141–Cl145": 4.1, "Hf141–O130": 4.42}, "angles_deg": {"Hf141–Cl145–Al137": 101}, "imaginary_wavenumber_per_cm": 144, "bonded_neighbours_Å": {"O130": "Al111 1.75, Al139 1.78, Al102 1.86", "Al137": "O128 1.71, O124 1.72, O116 1.77, Cl145 2.66", "Hf141": "O122 1.88, O129 2.05, O115 2.16, Cl143 2.31, Cl144 2.57", "Cl145": "Al135 2.65, Al137 2.66"}, "bader_charges_e": {"O130": -1.72, "Al137": 2.55, "Hf141": 2.56, "Cl145": -0.83}, "gap_eV": {"r²SCAN+rVV10": 4.39, "HSE06-D3(BJ)": 5.27}, "dipole_e_Å": -1.19, "other_bonds_since_the_reactants": "Al101–O122 and Al108–O122 parted"}, {"state": "the path's end", "is": "a minimum", "energy_eV": 1.61, "lengths_Å": {"Cl145–Al137": 2.12, "Hf141–Cl145": 5.42, "Hf141–O130": 4.32}, "bonded_neighbours_Å": {"O130": "Al111 1.74, Al139 1.78, Al102 1.87", "Al137": "O116 1.76, O128 1.77, O124 1.77, Cl145 2.12", "Hf141": "O122 1.90, O129 2.05, O115 2.13, Cl143 2.31, Cl144 2.55", "Cl145": "Al137 2.12"}, "bader_charges_e": {"O130": -1.72, "Al137": 2.56, "Hf141": 2.58, "Cl145": -0.85}, "gap_eV": {"r²SCAN+rVV10": 4.08, "HSE06-D3(BJ)": 5.0}, "dipole_e_Å": -1.27, "other_bonds_since_the_reactants": "Al101–O122, Al108–O122 and Al135–Cl145 parted"}]}, "structures": {"about": "Positions in Å of the reacting groups and the atoms that hold them, with the vacuum along +z. The slab is periodic in its plane, so two bonded atoms may be printed a cell apart. The minima and saddles are r²SCAN+rVV10's.", "the path's start": "Al102 6.32 3.64 11.52; Al111 8.10 1.65 11.77; O115 6.94 0.45 12.69; O116 6.06 5.13 12.63; O122 6.12 -1.95 12.66; O124 10.49 -3.53 12.64; O128 9.47 -6.23 12.61; O129 8.59 -1.52 12.64; O130 7.72 3.13 12.61; Al135 6.28 -3.68 13.13; Al137 10.79 -5.19 12.83; Al139 8.98 4.16 13.30; Hf141 7.40 -0.93 14.16; Cl143 9.10 -0.48 15.67; Cl144 5.63 0.55 15.30; Cl145 6.62 -3.06 15.29", "the saddle": "Al102 6.25 3.67 11.58; Al111 8.07 1.66 11.78; O115 6.89 0.28 12.61; O116 5.90 5.17 12.69; O122 6.44 -2.56 14.18; O124 10.46 -3.53 12.60; O128 9.46 -6.24 12.49; O129 8.51 -1.53 12.53; O130 7.67 3.12 12.66; Al135 6.58 -4.21 13.56; Al137 10.59 -5.15 13.17; Al139 8.97 4.14 13.34; Hf141 7.49 -1.01 14.24; Cl143 9.17 -0.98 15.82; Cl144 5.82 0.64 15.28; Cl145 8.70 -4.84 15.02", "the path's end": "Al102 6.28 3.67 11.55; Al111 8.09 1.66 11.76; O115 6.90 0.30 12.59; O116 5.98 5.14 12.60; O122 6.31 -2.38 14.08; O124 10.50 -3.58 12.59; O128 9.50 -6.20 12.55; O129 8.52 -1.53 12.56; O130 7.69 3.11 12.64; Al135 6.33 -3.92 13.32; Al137 10.75 -5.19 13.28; Al139 8.96 4.14 13.32; Hf141 7.50 -0.91 14.23; Cl143 9.13 -1.12 15.86; Cl144 5.88 0.75 15.28; Cl145 10.60 -5.20 15.40"}, "notes_on_the_results": {"doubts": ["The search met a form of the surface 0.43 eV below the one that it began from, and energies count from the lower. A state that doesn't share that form may be too high by about as much.", "Another proposed path, which might be lower, came to nothing in DFT. It reacted in another way first. "]}, "run_times": ["search for the lowest product with the learned potential PET-MAD and D3(BJ), 3 runs (145 atoms): 550 to 1,351 s each on 16 vCPUs (AMD EPYC).", "first guesses at the step's saddles with the learned potential PET-MAD and D3(BJ), 2 runs (145 atoms): 447 to 635 s each on 16 vCPUs (AMD EPYC).", "relaxations with a learned potential, and not DFT, 2 runs (145 atoms): 27 to 53 s each on one shared H100.", "checks of the proposed structures with the learned potential PET-MAD and D3(BJ), 3 runs (145 atoms): 18 to 64 s each on 8 vCPUs (AMD EPYC).", "r²SCAN+rVV10 relaxation in our DFT code, with the learned potential PET-MAD choosing the steps, 12 runs (140 to 145 atoms): 39 to 133 s each on 16 vCPUs (AMD EPYC, Intel Xeon).", "r²SCAN+rVV10 single point in our DFT code, with a search for lower electronic states, 15 runs (140 to 145 atoms): 53 to 279 s each on 16 vCPUs (AMD EPYC, AMD EPYC 9755, Intel Xeon).", "r²SCAN+rVV10 relaxation of a molecule in our DFT code, with the learned potential PET-MAD choosing the steps (5 atoms): 17 s on 8 vCPUs (AMD EPYC).", "r²SCAN+rVV10 single point of a molecule in our DFT code, with a search for lower electronic states (5 atoms): 31 s on 8 vCPUs (AMD EPYC).", "search for the step's paths with the learned potential PET-MAD and D3(BJ) (145 atoms): 1,507 s on 16 vCPUs (Intel Xeon).", "searches for saddles and their ends with a learned potential, and not DFT, 3 runs (145 atoms): 12 to 49 s each on one shared H100.", "turning groups about their bonds, with no energies: 1 s on 4 vCPUs (AMD EPYC).", "r²SCAN+rVV10 search for saddles and their ends in our DFT code, with the learned potential PET-MAD choosing the steps (145 atoms): 670 s on 16 vCPUs (AMD EPYC).", "rev-vdW-DF2 single point in our DFT code, with a search for lower electronic states, 2 runs (145 atoms): 44 to 81 s each on 16 vCPUs (AMD EPYC, Intel Xeon).", "RPBE single point in our DFT code, with a search for lower electronic states, 2 runs (145 atoms): 34 to 53 s each on 16 vCPUs (AMD EPYC, Intel Xeon).", "HSE06-D3(BJ) single point in our DFT code, with a search for lower electronic states (145 atoms): 249 s on 16 vCPUs (Intel Xeon).", "ωB97M-V single point in our DFT code, with a search for lower electronic states (145 atoms): 589 s on 16 vCPUs (AMD EPYC).", "HSE06-D3(BJ) single point in our DFT code, with a search for lower electronic states (145 atoms): 18 s on one H100.", "ωB97M-V single point in our DFT code, with a search for lower electronic states (145 atoms): 30 s on one H100.", "rev-vdW-DF2 single points on 2 structures in our DFT code, with a search for lower electronic states (145 atoms): 94 s on 16 vCPUs (AMD EPYC).", "RPBE single points on 2 structures in our DFT code, with a search for lower electronic states (145 atoms): 54 s on 16 vCPUs (AMD EPYC).", "HSE06-D3(BJ) single points on 2 structures in our DFT code, with a search for lower electronic states (145 atoms): 36 s on one H100.", "ωB97M-V single points on 2 structures in our DFT code, with a search for lower electronic states (145 atoms): 70 s on one H100.", "r²SCAN+rVV10 force constants by finite differences in our DFT code, 3 runs (145 atoms): 857 to 1,195 s each on 16 vCPUs (AMD EPYC, Intel Xeon)."]}